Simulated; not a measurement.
{"formula": "La2GeI2", "space_group": "P-3m1", "property": "relaxed structure and formation energy", "method": {"name": "r²SCAN+rVV10", "program": "dft", "known_error": "On layered crystals in our tests, it missed measured formation enthalpies by 0.08 eV per atom and volumes by 1.9% on average. Its competing phases and elements may have used any of our builds. Put on one zero, their energies agreed within 0.13 meV per atom in nine of ten, but about one magnetic run in fifty ended in another state."}, "notes": ["A learned potential took the relaxation's first steps, and DFT finished it. No distortion of lower symmetry was looked for, except any that an order of spins or orbitals brings, so the crystal may be unstable against one.", "The values with spin–orbit coupling rest on a further run, with no atom moved. All the others leave it out.", "The hull is built from a list of measured and predicted phases of these elements, in the same method. Most of those were relaxed by a learned potential and then loosely by DFT, which in a few left the potential's cell as it was.", "The formation energy is relative to double hcp La, diamond Ge and solid I₂."], "caution": "Some of these results are doubtful; see the notes after them.", "values": {"formation_energy_eV_per_atom": -1.489, "energy_above_hull_meV_per_atom": 0, "cohesive_energy_eV_per_atom": 4.57, "band_gap_eV": 0.54, "gap_is_direct": false, "least_direct_gap_eV": 0.57, "density_g_per_cm3": 5.33, "volume_Å3_per_atom": 37.67, "magnetic_order": "none", "formation_energy_with_spin_orbit_eV_per_atom": -1.481, "band_gap_with_spin_orbit_eV": 0.46, "least_direct_gap_with_spin_orbit_eV": 0.55, "dimensions_of_bonding": 2, "is_polar": false, "nearest_neighbours_Å": {"La–Ge": 3.08, "La–I": 3.3}, "neighbours": {"La": "3 Ge at 3.08 Å and 3 I at 3.30 Å", "Ge": "6 La at 3.08 Å [octahedron, angles 87 to 93°]", "I": "3 La at 3.30 Å"}, "lowest_mixture_of_other_formulas": [{"formula": "La6Ge3I5", "space_group": "C2/m", "share_of_atoms": 0.772, "formation_energy_eV_per_atom": -1.449}, {"formula": "LaI3", "space_group": "Cmcm", "share_of_atoms": 0.138, "formation_energy_eV_per_atom": -1.773, "structure_is_from": "the Materials Project"}, {"formula": "La5Ge5I3", "space_group": "C2/m", "share_of_atoms": 0.09, "formation_energy_eV_per_atom": -1.231, "structure_is_by_analogy": true}], "energy_above_that_mixture_meV_per_atom": -14}, "measured": ["Measured at an unlisted temperature: a = 4.451 Å and c = 10.868 Å (Mattausch et al., Zeitschrift für anorganische und allgemeine Chemie 631, 302, 2005; COD 1535097). The relaxed volume is 1.0% larger. In the measured cell, the relaxed fractional coordinates put every atom within 0.01 Å of its measured place.", "Measured: volume 37.29 Å³/atom (diffraction)."], "structure": {"cell": {"a": 4.471, "c": 10.877}, "sites": [["La", "2d", "1/3", "2/3", 0.1544], ["Ge", "1a", 0, 0, 0], ["I", "2d", "1/3", "2/3", 0.6564]], "relaxed_in": "r²SCAN+rVV10", "before_relaxation": {"source": "a measured one from the Crystallography Open Database", "space_group": "P-3m1", "cell": {"a": 4.451, "c": 10.868}, "sites": [["La", "2d", "1/3", "2/3", 0.1547], ["Ge", "1a", 0, 0, 0], ["I", "2d", "1/3", "2/3", 0.6556]]}}, "notes_on_the_results": {"notes": ["With a gap as narrow as this crystal's, r²SCAN+rVV10 can put the wrong valley lowest, as it does in Ge.", "Through its 3 I, La shares corners with 6 La (La–I–La 85°). That count leaves out Ge.", "The strongest bonds, judged by their lengths, form layers, and the shortest contact between those is I–I at 4.27 Å.", "Another structure of this formula, a measured one (COD 1535100) in space group R-3m, lies 1 meV per atom below the crystal, which counts as a tie, and has nearly the same volume.", "No moments survive from a start with parallel spins.", "The band gap is indirect, from Γ to M. The least direct gap lies at M.", "At its size, the gap in r²SCAN+rVV10 is typically 20 to 40% too narrow, by our tests, and can be under half the real one."]}, "run_times": {"relaxation_and_ground_state": ["r²SCAN+rVV10 single point, 3 runs (5 atoms): from 5 s (72 k-points) to 11 s (288 k-points) on 4 vCPUs (AMD EPYC), summing to 25 s.", "r²SCAN+rVV10 relaxation (5 atoms, 144 k-points, 6 steps): 17 s on 4 vCPUs (AMD EPYC).", "r²SCAN+rVV10 relaxation (5 atoms, 243 k-points, 4 steps): 10 s on 16 vCPUs (AMD EPYC).", "r²SCAN+rVV10 single point with band energies, 2 runs (5 atoms, 144 k-points): 9 s (bands at 70 k-points) and 9 s (bands at 13 k-points) on 4 vCPUs (AMD EPYC).", "r²SCAN+rVV10+SOC single point with band energies (5 atoms, 72 k-points, bands at 8 k-points): 14 s on 4 vCPUs (AMD EPYC).", "Together these used 7.6 vCPU-minutes."]}}